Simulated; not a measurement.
{"formula": "La2NpO6", "space_group": "C2/m", "property": "magnetic ordering temperature, exchange couplings and magnons", "method": {"name": "r²SCAN+U (U = 1 eV on Np) fit to collinear orders' energies, with a classical Monte Carlo", "program": "The DFT code and UppASD 6.0.2", "known_error": "Our tests had too few crystals with such spins to give its error."}, "notes": ["These values belong to the calculated collinear order, which may well not be the real one, and another order would have others.", "The couplings are from the energies of collinear orders, with the relaxed crystal held. 18 runs were made, in cells of up to 36 atoms. The k-meshes have 36 to 100 points.", "The Curie–Weiss temperature is much rougher than an ordering temperature, and can have the wrong sign where couplings compete.", "With the same couplings, quantum spins S would have mean-field and Curie–Weiss temperatures (S + 1)/S times as large as these classical ones.", "With a U the couplings and magnons may still be too strong. Classical spins order too low, which can hide that in the temperature.", "The remaining notes are on the crystal's structure and ground state.", "The crystal lies 28 meV per atom above another structure of this formula, one built by analogy with a form of La₂MoO₆, in space group Cc.", "The ground state's moments on neptunium are the spins alone, without the orbital moments that spin–orbit coupling brings. The real moments on neptunium, and their order, may be quite different, or they may vanish.", "An order of f orbitals can distort a crystal far more here than it really does.", "With spin–orbit coupling a gap in r²SCAN+U is usually too narrow, so it needn't be nearer the real one than the gap without.", "r²SCAN+U can choose the wrong magnetic order, or give one to a crystal that really has none."], "caution": "Some of these results are doubtful; see the notes after them.", "structure": {"cell": {"a": 6.677, "b": 4.106, "c": 9.467, "beta": 90.63}, "sites": [["La", "4i", 0.3302, 0, 0.3354], ["Np", "2a", 0, 0, 0], ["O", "4i", 0.0088, 0, 0.7966], ["O", "4i", 0.3257, 0, 0.0526], ["O", "4i", 0.3298, 0, 0.5952]], "relaxed_in": "r²SCAN+U (U = 1 eV on Np)", "starting_structure": "a calculated one, made by putting other elements into a structure from the Materials Project or the Crystallography Open Database and relaxing it with the learned potential PET-OMat"}, "values": {"curie_temperature_K": null}, "ground_state": {"method": "r²SCAN+U", "program": "dft", "energy_above_hull_meV_per_atom": 28, "magnetic_order": "ferromagnetic", "kind_of_order_is_decided_in_this_method": false}, "notes_on_the_results": {"notes": ["Because of the f moments of Np, none of the figures below is given as a value.", "They are fitted to E = −Σ J e·e over pairs of unit vectors, so a positive J favours parallel spins. There are 6 couplings, out to 9.5 Å, which take in those of longer bonds. Of the couplings, 3 are too small to tell from none, and taken as none. The fit misses the energies by 0.05 meV per spin, where those energies span 4.9 meV per spin. So large a misfit could hide weak couplings that matter, so the results are rough. The spins are Np 1.0 μB, by the orders' net moments. Spin–orbit coupling is left out, and the functional describes the f moments of Np badly, so what follows may be far from the truth.", "The chief couplings in meV, each with the first atom's number of such neighbours: Np–Np +1.12 (4 at 3.92 Å), −0.42 (2 at 4.11 Å), +0.09 (4 at 7.01 Å).", "All of one atom's couplings add up to: Np +4.00 meV.", "In the model this order is stable against every small turn, so no spiral, canting or other order lies lower.", "In a classical Monte Carlo (UppASD) it orders at 6.7 K, against 15 K in mean field. In one direction its order has next to no stiffness, since its layers or chains are hardly coupled or since couplings cancel, and a lone layer or chain of such spins never quite orders. So the Monte Carlo's figure is only an estimate: the temperature at which the order spreads across the finite sample that was simulated, or across one of its layers. Whether and where the real crystal orders would depend on its anisotropy and on quantum fluctuations, which are left out. The Curie–Weiss temperature is +15 K for these classical spins.", "Magnons, by UppASD's linear spin-wave theory without anisotropy: their band is 19 meV wide, and some spins twist almost freely, at least in one direction, so no stiffness is given for the long waves.", "The remaining notes are on the crystal's structure and ground state.", "The crystal's relaxation began in space group P-3m1 with 9 atoms in the primitive cell, and didn't keep that symmetry.", "The magnetic order is undecided, since the lowest states are too close to rank with confidence."]}, "run_times": {"this_property": ["r²SCAN+U single point, 18 runs (spin-polarised): from 21 s (18 atoms, 72 k-points) to 2.2 min (36 atoms, 36 k-points) on 16 vCPUs (Intel Xeon), summing to 21 min.", "UppASD, classical Heisenberg Monte Carlo temperature scan with the model's ground state and spin waves (1 spin and 5 couplings per cell, supercells of some thousands of spins): 28 s on 16 vCPUs (AMD EPYC).", "Together these used 5.7 vCPU-hours."]}}